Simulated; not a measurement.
{"series": "β-hydride elimination, as the top layers change (reaction: C₂H₅* → H* + C₂H₄(g); crystal: Si; face: (001)-2×1; cover of the other sites: H; site: the two atoms of one dimer; other atom's group: H)", "what_changes": "the top layers", "about": "These values are gathered from the members' own records, and the series may have further members that aren't given here. A pair of members is compared in the methods that have both. The methods disagree on it if two put it in opposite orders, each by more than any stated margin, and it's otherwise too close to tell if one is within that margin. Signs are counted likewise. A percentage is null where the mean size is within the margin. Agreement between methods doesn't show that they're right.", "quantities": [{"quantity": "the reaction energy, in eV", "methods_and_checks": [{"for": ["the crystal's own, at the two atoms of one dimer (Si–C₂H₅ and Si–H)"], "about": "Plane-wave PAW DFT on slabs in the DFT code, with no zero-point terms. A learned potential proposed the structures, r²SCAN+rVV10 converged them, and any other method is a single point on those. Too few measurements were found to check this sort of step. Against 2 barriers to ethylene's leaving from ethyl groups on Si(001), with and without Ge, with zero-point terms added and the lowest of our mechanisms for each, r²SCAN+rVV10 was off by 0.06 eV on average (3% of their mean size), and too high in 1. On the same structures the error was 0.17 eV (9%) in HSE06-D3(BJ), 0.16 eV (8%) in rev-vdW-DF2, 0.59 eV (31%) in RPBE. Both references rest on desorption peaks with an assumed prefactor, and are uncertain by about 15%. RPBE has no dispersion term, so can put a state that dispersion binds, as it does a large adsorbed molecule, far too high. The methods' agreement is therefore also counted without it. A value “on a cluster” is a hybrid's on the slab, corrected to the named method on a cluster that is cut from it, and so isn't independent of that hybrid's."}, {"for": ["with its top layer of Ge, at the two atoms of one dimer (Ge–C₂H₅ and Ge–H)"], "about": "Plane-wave PAW DFT on slabs in the DFT code, with no zero-point terms. A learned potential proposed the structures, r²SCAN+rVV10 converged them, and any other method is a single point on those. Too few measurements were found to check this sort of step. Against 2 barriers to ethylene's leaving from ethyl groups on Si(001), with and without Ge, with zero-point terms added and the lowest of our mechanisms for each, r²SCAN+rVV10 was off by 0.06 eV on average (3% of their mean size), and too high in 1. On the same structures the error was 0.17 eV (9%) in HSE06-D3(BJ), 0.16 eV (8%) in rev-vdW-DF2, 0.59 eV (31%) in RPBE. Both references rest on desorption peaks with an assumed prefactor, and are uncertain by about 15%. RPBE has no dispersion term, so can put a state that dispersion binds, as it does a large adsorbed molecule, far too high. The methods' agreement is therefore also counted without it."}], "members": [{"member": "the crystal's own, at the two atoms of one dimer (Si–C₂H₅ and Si–H)", "r²SCAN+rVV10": 1.66, "CCSD(T) on a cluster": 1.58, "HSE06-D3(BJ)": 1.77, "rev-vdW-DF2": 1.53, "RPBE": 1.03, "ωB97M-V": 1.64}, {"member": "with its top layer of Ge, at the two atoms of one dimer (Ge–C₂H₅ and Ge–H)", "r²SCAN+rVV10": 1.54, "HSE06-D3(BJ)": 1.64, "rev-vdW-DF2": 1.4, "RPBE": 0.93, "ωB97M-V": 1.5}], "agreement": {"margin": 0.03, "all methods but CCSD(T) on a cluster and RPBE": {"on_each_member's_sign": {"agree": 2, "disagree": 0}, "on_each_pair's_order": {"agree": 1, "disagree": 0}}, "all methods": {"on_each_member's_sign": {"agree": 2, "disagree": 0}, "on_each_pair's_order": {"agree": 1, "disagree": 0}}, "HSE06-D3(BJ) against r²SCAN+rVV10": {"on_each_member's_sign": {"agree": 2, "disagree": 0}, "on_each_pair's_order": {"agree": 1, "disagree": 0}, "mean_difference": 0.105, "mean_absolute_difference_as_percent_of_the_mean_size": 6.6, "mean_absolute_difference_in_changes_between_members_as_percent_of_their_mean_size": 8.3}, "rev-vdW-DF2 against r²SCAN+rVV10": {"on_each_member's_sign": {"agree": 2, "disagree": 0}, "on_each_pair's_order": {"agree": 1, "disagree": 0}, "mean_difference": -0.135, "mean_absolute_difference_as_percent_of_the_mean_size": 8.4, "mean_absolute_difference_in_changes_between_members_as_percent_of_their_mean_size": 8.3}, "ωB97M-V against r²SCAN+rVV10": {"on_each_member's_sign": {"agree": 2, "disagree": 0}, "on_each_pair's_order": {"agree": 1, "disagree": 0}, "mean_difference": -0.03, "mean_absolute_difference_as_percent_of_the_mean_size": 1.9, "mean_absolute_difference_in_changes_between_members_as_percent_of_their_mean_size": 16.7}, "RPBE against r²SCAN+rVV10": {"on_each_member's_sign": {"agree": 2, "disagree": 0}, "on_each_pair's_order": {"agree": 1, "disagree": 0}, "mean_difference": -0.62, "mean_absolute_difference_as_percent_of_the_mean_size": 38.7, "mean_absolute_difference_in_changes_between_members_as_percent_of_their_mean_size": 16.7}}}]}